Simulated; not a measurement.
{"formula": "Na3ScCr2Te6", "space_group": "C2/m", "property": "relaxed structure and formation energy", "method": {"name": "r²SCAN+rVV10", "program": "dft"}, "notes": ["A learned potential took the relaxation's first steps, and DFT finished it. No distortion of lower symmetry was looked for, except any that an order of spins or orbitals brings, so the crystal may be unstable against one.", "The values with spin–orbit coupling rest on a further run, with no atom moved and the spins started along c. All the others leave it out.", "The hull is built from a list of measured and predicted phases of these elements, in the same method. Most of those were relaxed by a learned potential and then loosely by DFT, which in a few left the potential's cell as it was.", "In our tests the cohesive energies of 22 transition metals missed by 0.4 eV per atom on average, and a compound carries its elements' errors in proportion.", "A label such as Na1 counts that element's sites, in the structure's order.", "Our list of phases has no other structure of this formula, so none was compared.", "Its gap is called direct or indirect in the zone of the magnetic cell, which is twice as large as the crystal's primitive cell and folds its bands.", "Without a U, the gap in r²SCAN+rVV10 of a compound with moments on an open d shell can be several times too narrow.", "With spin–orbit coupling a gap in r²SCAN+rVV10 is usually too narrow, so it needn't be nearer the real one than the gap without.", "r²SCAN+rVV10 can choose the wrong magnetic order, or give one to a crystal that really has none."], "caution": "Some of these results are doubtful; see the notes after them.", "structure": {"cell": {"a": 7.099, "b": 12.289, "c": 7.733, "beta": 107.84}, "sites": [["Na", "2a", 0, 0, 0], ["Na", "4g", 0, 0.3379, 0], ["Sc", "2d", 0, 0.5, 0.5], ["Cr", "4h", 0, 0.167, 0.5], ["Te", "4i", 0.2219, 0, 0.7103], ["Te", "8j", 0.2445, 0.3258, 0.7108]], "relaxed_in": "r²SCAN+rVV10", "before_relaxation": {"source": "a calculated one from the Alexandria database", "space_group": "C2/m", "cell": {"a": 7.13, "b": 12.345, "c": 7.864, "beta": 107.57}, "sites": [["Na", "2a", 0, 0, 0], ["Na", "4g", 0, 0.3377, 0], ["Sc", "2d", 0, 0.5, 0.5], ["Cr", "4h", 0, 0.167, 0.5], ["Te", "4i", 0.2186, 0, 0.7063], ["Te", "8j", 0.2438, 0.3249, 0.7065]]}}, "values": {"formation_energy_eV_per_atom": -0.948, "energy_above_hull_meV_per_atom": 24, "cohesive_energy_eV_per_atom": 3.46, "band_gap_eV": 0.61, "gap_is_direct": false, "least_direct_gap_eV": 0.73, "density_g_per_cm3": 5.09, "volume_Å3_per_atom": 26.76, "magnetic_order": "antiferromagnetic", "kind_of_order_is_decided_in_this_method": false, "net_moment_μB_per_formula_unit": 0.0, "formation_energy_with_spin_orbit_eV_per_atom": -0.941, "band_gap_with_spin_orbit_eV": 0.32, "dimensions_of_bonding": 3, "is_polar": false, "nearest_neighbours_Å": {"Cr–Te": 2.78, "Sc–Te": 2.92, "Na–Te": 3.11}, "neighbours": {"Na1": "6 Te (2 at 3.11 and 4 at 3.22 Å) [NaTe₆ octahedron, angles 79 to 101°]", "Na2": "6 Te (2 at 3.14, 2 at 3.19 and 2 at 3.23 Å) [NaTe₆ octahedron, angles 78 to 103°]", "Sc": "6 Te at 2.92 Å [ScTe₆ octahedron, angles 86 to 94°]", "Cr": "6 Te (2 at 2.78 and 4 at 2.79 Å) [CrTe₆ octahedron, angles 85 to 92°]", "Te1": "2 Cr at 2.79 Å, 1 Sc at 2.92 Å and 3 Na (1 at 3.11 and 2 at 3.19 Å)", "Te2": "2 Cr at 2.78 and 2.79 Å, 1 Sc at 2.92 Å and 3 Na (1 at 3.14, 1 at 3.22 and 1 at 3.23 Å)"}, "shortest_distances_of_other_pairs_Å": {"Na–Na": 3.98}, "lowest_mixture_of_other_formulas": [{"formula": "NaCrTe2", "space_group": "P-3m1", "share_of_atoms": 0.667, "formation_energy_eV_per_atom": -0.754, "structure_is_from": "OQMD"}, {"formula": "NaScTe2", "space_group": "R-3m", "share_of_atoms": 0.333, "formation_energy_eV_per_atom": -1.409, "structure_is_by_analogy": true}], "energy_above_that_mixture_meV_per_atom": 24}, "notes_on_the_results": {"notes": ["Through its 6 Te, each Na shares edges with 6 Na, 2 Sc and 4 Cr, and corners with 2 Sc and 4 Cr. Through its 6 Te, Sc shares edges with 6 Na and 6 Cr, and corners with 6 Na. Through its 6 Te, Cr shares edges with 6 Na, 3 Sc and 3 Cr, and corners with 6 Na.", "The formation energy is relative to bcc Na, hcp Sc (ferromagnetic in r²SCAN+rVV10, unlike the real metal; the moments lower that metal by about 40 meV per Sc atom), antiferromagnetic bcc Cr and trigonal Te.", "The magnetic order is undecided, since the lowest states are too close to rank with confidence.", "The gap depends on the order: in r²SCAN+rVV10 and on the same k-points, another state, with a net moment of 6.0 μB per formula unit, has a gap that is 0.17 eV narrower.", "Its band edges weren't searched for again with spin–orbit coupling, so its gap with that may be too wide."], "on_the_method": {"known_error": "On compounds with a large volume per atom in our tests, it missed measured formation enthalpies by 0.06 eV per atom and volumes by 1.7% on average. Its competing phases and elements may have used any of our builds. Put on one zero, their energies agreed within 0.13 meV per atom in nine of ten, but about one magnetic run in fifty ended in another state."}}, "run_times": {"relaxation_and_ground_state": ["The learned potential PET-OMat, first guess at the structure, which DFT may not use (12 atoms): 11 s on 4 vCPUs (AMD EPYC).", "r²SCAN+rVV10 single point (12 atoms, 30 k-points, spin-polarised): 25 s on 4 vCPUs (Intel Xeon).", "r²SCAN+rVV10 single point, 16 runs (spin-polarised): from 9 s (12 atoms, 4×4×4 k-mesh, light settings) to 41 s (48 atoms, 16 k-points, light settings) on 16 vCPUs, summing to 5.5 min.", "r²SCAN+rVV10 relaxation (12 atoms, 63 k-points, spin-polarised, 5 steps): 21 s on 16 vCPUs (Intel Xeon).", "r²SCAN+rVV10 single point with band energies, 3 runs (24 atoms, spin-polarised): from 33 s (81 k-points, bands at 39 k-points) to 2.0 min (81 k-points, bands at 79 k-points) on 16 vCPUs, summing to 3.1 min.", "r²SCAN+rVV10+SOC single point with band energies (24 atoms, 24 k-points, bands at 12 k-points): 90 s on 16 vCPUs (Intel Xeon).", "Together these used 2.8 vCPU-hours."]}}